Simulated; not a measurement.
{"material": "amorphous ZrO₂", "defect": "Pd in place of Zr", "method": "These results are calculated by density functional theory, in the hybrid HSE06 unless a key names another functional. The film is modelled by 6 periodic cells, with no surface, which were chosen from 12 for a low energy and a wide gap. First the learned potential PET-MAD-S 1.6 quenched them from the melt at about 70 K/ps, with springs to keep hot anions from pairing. r²SCAN then aged each by keeping whichever of over 100 local disturbances lowered it, and r²SCAN+rVV10 relaxed it to zero stress. Plain r²SCAN then relaxed its atoms once more. Each site is a random Zr atom of a cell. The film only relaxes about the defect, and isn't melted or annealed with it, so an impurity that was there during growth may be bonded otherwise. Our plane-wave PAW DFT code relaxed each charge at fixed volume and spin, first in r²SCAN (500 eV) from distorted starts and from the neighbouring charges' structures, and then in HSE06 (450 eV) from the best of those, at Γ. Spin–orbit coupling and zero-point motion are left out. Charged cells have Kumagai and Oba's correction, and vertical levels that of Gake et al., both in our own code, with the film's dielectric constants from perturbation theory in r²SCAN, at Γ in one to three of its cells.", "known_error": "In our tests, mostly on vacancies, H and main-group guests in oxides and nitrides, a site's thermodynamic level in HSE06 moved by 0.05 eV in VASP at the same structures (root mean square), by 0.2 in a cell four times as large, and by 0.2 with 60% more starts, which moved a mean of six sites by 0.1. Most hardly moved, and a few by 1 eV or more. Those starts moved HSE06's vertical levels by 0.4 eV, and formation energies in both HSE06 and r²SCAN by 0.2, apart from two sites in Si₃N₄. Where we compared them, HSE06's gaps of such cells lay from about 1.5 eV under measured ones (SiO₂ and AlN) to about 1 over (Nb₂O₅), so whether a level near an edge is in a real film's gap isn't settled.", "check_against_measurements": "In HSE06, eleven vertical levels in amorphous oxides were 0.9 eV from measured absorption, photoemission and detrapping energies (root mean square), which misses our bar of 0.6, though an absorption also has the attraction that these leave out. The error in a change was 1.2 eV, against 2.1 for predicting none. HSE06's thermodynamic levels in two silicate glasses failed against redox potentials in melts: under 80% of pairs were in order, and changes were worse than predicting none. A melt compensates each charge and these cells don't, and the errors follow the defect's charge, by about 1 eV for each unit.", "definitions": "A level is the Fermi level at which two relaxed charges are equal in energy, whatever barrier lies between them. A vertical level keeps the atoms of its first charge, and has no attraction between electron and hole. Each method's edges are its own highest filled and lowest empty levels of the same cell with nothing added. They can be tail states, and they and the film's own traps can lie on the miscoordinated atoms that a fast quench leaves. U is the level at which a charge gains an electron less that at which it loses one. It is given only at sites where every carrier is on or beside the defect, and the spin on the Pd changes in both steps with no bond between anions made or broken, so its mean needn't be the difference of the mean levels. A carrier counts as spread if under about half of it lies in a sphere of 15 atoms' volume. So small a cell can't hold a shallow, hydrogen-like state. A state with no unpaired electron is spin-restricted. Each method has its own state of each charge, which is the lowest that it found, except that one with a spread carrier has to be 0.7 eV lower to count, and one with a carrier trapped elsewhere 0.5 eV. Charges that weren't tried can be lower, as the film itself can trap further carriers. A bond is any contact within 0.45 Å of the covalent radii's sum that no third atom bridges at over 80°. Formation energies have the Fermi level at the method's own valence edge, and exchange atoms with fcc Pd and ω-Zr. They leave out what the glass itself gained, where undoing the defect shows a gain. If the Pd held all the change, its formal valence would be the charge plus 4. An atom's spin or share is that in its Voronoi cell.", "charges_tried": ["+1", "0", "−1", "−2", "−3", "−4"], "site": "4 of 6", "place_angstrom": [2.4, 4.1, 7.58], "bonds_of_the_Zr_that_was_there_in_r2scan": "O at 1.97, O at 2.02, O at 2.20, O at 2.21, O at 2.27, O at 2.32, O at 2.52 Å", "the_host_cells_atoms_by_number_of_bonds_in_r2scan": {"O": {"2": 1, "3": 39, "4": 31, "5": 1}, "Zr": {"5": 1, "6": 10, "7": 18, "8": 6, "9": 1}}, "structure_before_relaxing_made_from_the_r2scan_host": {"lattice_angstrom": [[11.041, -0.107, 0.122], [-0.105, 10.782, 0.028], [0.122, 0.026, 10.953]], "positions_angstrom": {"O1": [5.51, 8.08, 8.32], "O2": [8.86, 9.59, 6.84], "O3": [7.61, 2.28, 3.08], "O4": [1.16, 2.98, 8.62], "O5": [11.15, 0.5, 3.02], "O6": [10.38, 8.75, 3.16], "O7": [1.52, 3.02, 2.98], "O8": [6.47, 6.99, 5.69], "O9": [3.62, 4.67, 4.07], "O10": [1.68, 5.75, 6.64], "O11": [10.13, 2.62, 3.97], "O12": [0.01, 10.02, 5.31], "O13": [8.97, 2.96, 6.81], "O14": [3.44, 6.19, 1.74], "O15": [5.95, 10.81, 1.0], "O16": [10.96, 1.45, 0.61], "O17": [1.36, 7.7, 2.43], "O18": [6.65, 10.37, 7.87], "O19": [3.98, 9.47, 10.57], "O20": [6.3, 4.5, 7.44], "O21": [0.98, 7.93, 10.6], "O22": [0.72, 5.46, 1.34], "O23": [4.55, 5.43, 10.55], "O24": [4.47, 9.23, 6.11], "O25": [5.47, 8.26, 1.84], "O26": [9.02, 11.32, 9.09], "O27": [6.74, 1.75, 6.03], "O28": [7.2, 5.17, 1.77], "O29": [3.93, 6.95, 5.13], "O30": [5.68, 6.32, 3.46], "O31": [2.52, 0.99, 10.52], "O32": [7.64, -1.32, 10.39], "O33": [5.76, 2.84, 0.75], "O34": [9.82, 8.29, 8.94], "O35": [1.56, 7.88, 5.03], "O36": [2.75, 9.08, 8.3], "O37": [1.91, 10.08, 1.52], "O38": [4.08, 3.5, 6.29], "O39": [7.22, 4.72, 9.86], "O40": [0.88, 5.55, 4.19], "O41": [8.94, 8.22, 0.98], "O42": [7.56, 8.13, 3.37], "O43": [6.88, 9.59, 5.28], "O44": [6.84, 4.45, 4.73], "O45": [9.06, 0.79, 5.12], "O46": [0.67, 7.89, 7.31], "O47": [8.34, 10.53, 2.71], "O48": [5.5, -0.41, 3.36], "O49": [9.83, 6.15, 10.54], "O50": [5.21, 0.97, 9.47], "O51": [3.99, 3.34, 8.91], "O52": [4.86, 1.91, 4.15], "O53": [9.47, 3.35, 9.7], "O54": [9.57, 6.08, 2.7], "O55": [1.84, 5.56, 9.3], "O56": [7.26, 2.23, 8.6], "O57": [9.19, 7.46, 5.36], "O58": [6.47, 7.07, 10.67], "O59": [8.13, 1.59, 0.54], "O60": [2.18, 0.72, 4.27], "O61": [10.13, 5.5, 7.65], "O62": [3.83, 1.21, 1.72], "O63": [4.37, 0.84, 7.04], "O64": [9.39, 4.86, 4.84], "O65": [3.43, 8.74, 3.34], "O66": [2.5, 3.34, 0.59], "O67": [1.54, 2.87, 5.88], "O68": [10.7, 0.94, 7.19], "O69": [9.55, 3.51, 1.63], "O70": [7.68, 6.7, 8.24], "O71": [0.52, 10.59, 9.18], "O72": [4.08, 5.98, 7.49], "Zr73": [10.72, 9.62, 7.65], "Zr74": [2.8, 7.58, 6.77], "Zr75": [7.3, 9.25, 1.59], "Zr76": [3.0, 2.78, 4.47], "Zr77": [8.45, 4.33, 8.25], "Zr78": [0.15, 6.69, 9.0], "Zr79": [5.44, 2.51, 7.7], "Zr80": [7.26, 0.61, 10.04], "Zr81": [8.38, 7.53, 10.12], "Zr82": [1.66, 1.44, 1.62], "Zr83": [7.89, 3.7, 0.48], "Zr84": [10.78, 4.38, 3.03], "Zr85": [10.85, 1.71, 9.5], "Zr86": [5.32, 11.05, 5.41], "Zr87": [4.04, 9.83, 1.67], "Zr88": [5.87, 1.57, 2.38], "Zr89": [5.1, 5.24, 5.52], "Zr90": [5.41, 8.26, 4.19], "Zr91": [10.85, 6.29, 5.84], "Zr92": [1.23, 9.45, 3.61], "Zr93": [1.96, 9.71, 10.28], "Zr94": [7.88, 6.15, 3.91], "Zr95": [9.0, 9.47, 4.52], "Zr96": [2.4, 5.25, 0.23], "Zr97": [5.48, 6.19, 1.32], "Zr98": [2.59, 6.54, 3.58], "Zr99": [8.26, 3.01, 4.91], "Zr100": [0.26, 1.38, 5.06], "Zr101": [9.49, 1.45, 2.2], "Zr102": [7.15, 8.35, 7.05], "Zr103": [4.1, 2.28, 10.67], "Zr104": [10.69, 7.28, 1.55], "Zr105": [8.44, 0.9, 7.16], "Zr106": [4.62, 9.93, 8.41], "Zr107": [5.67, 6.0, 8.92], "Pd108": [2.4, 4.1, 7.58]}}, "gap_in_hse06_ev": 4.98, "gap_in_r2scan_ev": 3.82, "levels": [{"charges": "+1/0", "above_valence_edge_in_hse06_ev": 1.14, "below_conduction_edge_in_hse06_ev": 3.84, "above_valence_edge_in_r2scan_ev": 0.38, "notes_on_hse06": ["Here the spin changes on the atoms beside the Pd, and hardly on the Pd itself."]}, {"charges": "0/−1", "above_valence_edge_in_hse06_ev": 1.67, "below_conduction_edge_in_hse06_ev": 3.31, "above_valence_edge_in_r2scan_ev": 1.15}, {"charges": "−1/−2", "above_valence_edge_in_hse06_ev": 1.23, "below_conduction_edge_in_hse06_ev": 3.75, "above_valence_edge_in_r2scan_ev": 0.83}, {"charges": "−2/−3", "above_valence_edge_in_hse06_ev": 3.41, "below_conduction_edge_in_hse06_ev": 1.57, "above_valence_edge_in_r2scan_ev": 2.65}, {"charges": "−3/−4", "above_valence_edge_in_hse06_ev": 3.27, "below_conduction_edge_in_hse06_ev": 1.71, "above_valence_edge_in_r2scan_ev": 2.23}, {"charges": "0/−2", "above_valence_edge_in_hse06_ev": 1.45, "below_conduction_edge_in_hse06_ev": 3.53, "above_valence_edge_in_r2scan_ev": 0.99}, {"charges": "−2/−4", "above_valence_edge_in_hse06_ev": 3.34, "below_conduction_edge_in_hse06_ev": 1.64, "above_valence_edge_in_r2scan_ev": 2.44}], "vertical_levels": [{"from_charge": "+1", "to_charge": "0", "above_valence_edge_in_hse06_ev": 2.63, "below_conduction_edge_in_hse06_ev": 2.35}, {"from_charge": "0", "to_charge": "−1", "above_valence_edge_in_hse06_ev": 3.19, "below_conduction_edge_in_hse06_ev": 1.79}, {"from_charge": "−1", "to_charge": "0", "above_valence_edge_in_hse06_ev": 0.13, "below_conduction_edge_in_hse06_ev": 4.85}, {"from_charge": "−1", "to_charge": "−2", "above_valence_edge_in_hse06_ev": 2.72, "below_conduction_edge_in_hse06_ev": 2.26}, {"from_charge": "−2", "to_charge": "−1", "above_valence_edge_in_hse06_ev": 0.31, "below_conduction_edge_in_hse06_ev": 4.67}, {"from_charge": "−2", "to_charge": "−3", "above_valence_edge_in_hse06_ev": 4.75, "below_conduction_edge_in_hse06_ev": 0.23}, {"from_charge": "−3", "to_charge": "−2", "above_valence_edge_in_hse06_ev": 2.0, "below_conduction_edge_in_hse06_ev": 2.98}, {"from_charge": "−4", "to_charge": "−3", "above_valence_edge_in_hse06_ev": 1.85, "below_conduction_edge_in_hse06_ev": 3.12}], "u_by_charge_in_hse06_ev": {"−1": -0.43, "−2": 2.18, "−3": -0.14}, "states_in_hse06": [{"charge": "+1", "unpaired_electrons": 1, "carriers": "on or beside the defect", "lowest_of_the_charges_tried_at_fermi_levels": "below 1.14 eV", "formation_energy_in_r2scan_ev": 10.85, "correction_included_in_hse06_ev": 0.02, "bonds_of_the_added_Pd": "O at 1.96, O at 1.98, O at 2.00, O at 2.01, O at 2.04, O at 2.04 Å", "atoms_with_most_spin": [{"atom": "O4", "spin": 0.91, "from_the_added_atom_angstrom": 2.0, "bonds": "Pd at 2.01, Zr at 2.29 Å"}], "other_minima": [{"uncorrected_energy_over_this_in_hse06_ev": 0.72, "unpaired_electrons": 3, "carriers": "some trapped elsewhere in the film"}, {"uncorrected_energy_over_this_in_hse06_ev": 0.97, "unpaired_electrons": 3}], "unpaired_electrons_tried_in_either_method": [1, 3, 5], "starts": {"HSE06": 6, "r²SCAN": 17}, "largest_force_ev_per_angstrom": 0.019, "relaxed_positions_of_atoms_that_moved_over_0.15_angstrom": {"O4": [1.52, 3.02, 8.23], "O10": [1.77, 5.79, 6.82], "O38": [3.96, 3.62, 6.43], "O39": [7.36, 4.64, 9.91], "O51": [4.11, 3.4, 9.01], "O53": [9.78, 3.27, 9.42], "O60": [2.11, 0.68, 4.14], "O67": [1.33, 2.74, 5.71], "Zr83": [7.72, 3.72, 0.68], "Zr85": [10.94, 1.66, 9.36], "Pd108": [2.82, 4.51, 7.87]}}, {"charge": "0", "unpaired_electrons": 0, "carriers": "on or beside the defect", "lowest_of_the_charges_tried_at_fermi_levels": "above 1.14 eV and below 1.45 eV", "formation_energy_in_r2scan_ev": 11.23, "bonds_of_the_added_Pd": "O at 1.99, O at 1.99, O at 2.01, O at 2.01, O at 2.04, O at 2.08 Å", "other_minima": [{"uncorrected_energy_over_this_in_hse06_ev": 0.65, "unpaired_electrons": 2}], "unpaired_electrons_tried_in_either_method": [0, 2, 4], "starts": {"HSE06": 2, "r²SCAN": 22}, "largest_force_ev_per_angstrom": 0.045, "relaxed_positions_of_atoms_that_moved_over_0.15_angstrom": {"O3": [7.55, 2.34, 2.94], "O4": [1.5, 3.07, 8.48], "O10": [1.71, 5.82, 6.94], "O11": [10.05, 2.57, 3.84], "O38": [3.93, 3.6, 6.45], "O39": [7.36, 4.63, 9.91], "O51": [4.14, 3.41, 9.03], "O53": [9.77, 3.27, 9.39], "O58": [6.6, 7.01, 10.73], "O67": [1.31, 2.76, 5.65], "Zr76": [2.86, 2.81, 4.53], "Zr83": [7.72, 3.71, 0.68], "Zr85": [11.18, 1.81, 9.24], "Zr100": [0.19, 1.33, 4.93], "Zr101": [9.52, 1.47, 2.03], "Pd108": [2.8, 4.51, 7.95]}}, {"charge": "−1", "unpaired_electrons": 1, "carriers": "on or beside the defect", "formation_energy_in_r2scan_ev": 12.38, "correction_included_in_hse06_ev": 0.11, "bonds_of_the_added_Pd": "O at 1.83, O at 1.92, O at 2.10, O at 2.10 Å", "atoms_with_most_spin": [{"atom": "Pd108", "spin": 0.5}, {"atom": "O4", "spin": 0.34, "from_the_added_atom_angstrom": 1.8, "bonds": "Pd at 1.83, Zr at 1.97 Å"}, {"atom": "O10", "spin": 0.13, "from_the_added_atom_angstrom": 1.9, "bonds": "Pd at 1.92, Zr at 2.12, Zr at 2.19 Å"}], "unpaired_electrons_tried_in_either_method": [1, 3], "starts": {"HSE06": 2, "r²SCAN": 13}, "largest_force_ev_per_angstrom": 0.023, "relaxed_positions_of_atoms_that_moved_over_0.15_angstrom": {"O1": [5.6, 8.15, 8.45], "O4": [1.23, 2.79, 8.77], "O23": [4.48, 5.63, 10.53], "O28": [7.09, 5.07, 1.73], "O38": [4.29, 3.48, 6.2], "O51": [4.32, 3.38, 9.11], "O55": [1.7, 5.44, 9.27], "O72": [4.26, 6.19, 7.42], "Zr76": [3.0, 2.84, 4.63], "Zr85": [10.76, 1.63, 9.59], "Pd108": [1.64, 4.15, 7.61]}}, {"charge": "−2", "unpaired_electrons": 0, "carriers": "on or beside the defect", "lowest_of_the_charges_tried_at_fermi_levels": "above 1.45 eV and below 3.34 eV", "formation_energy_in_r2scan_ev": 13.21, "correction_included_in_hse06_ev": 0.29, "bonds_of_the_added_Pd": "O at 1.97, O at 2.00, O at 2.05, O at 2.06 Å", "other_minima": [{"uncorrected_energy_over_this_in_hse06_ev": 0.89, "unpaired_electrons": 2}], "unpaired_electrons_tried_in_either_method": [0, 2], "starts": {"HSE06": 2, "r²SCAN": 17}, "largest_force_ev_per_angstrom": 0.018, "relaxed_positions_of_atoms_that_moved_over_0.15_angstrom": {"O1": [5.78, 8.11, 8.37], "O2": [8.86, 9.83, 6.55], "O3": [7.57, 2.38, 2.89], "O4": [1.14, 3.2, 8.74], "O10": [1.4, 5.77, 7.0], "O13": [8.86, 3.02, 6.69], "O19": [3.92, 9.34, 10.68], "O21": [0.65, 8.43, 10.82], "O28": [7.11, 5.16, 1.95], "O29": [3.85, 6.96, 5.29], "O32": [7.79, -1.31, 10.41], "O34": [9.14, 8.47, 8.43], "O36": [2.85, 8.95, 8.34], "O38": [4.21, 3.35, 6.23], "O39": [7.26, 4.56, 9.99], "O41": [8.92, 8.03, 0.95], "O45": [9.02, 0.9, 4.95], "O46": [0.5, 8.03, 7.24], "O49": [10.03, 6.08, 10.15], "O53": [9.78, 3.45, 9.36], "O55": [1.86, 5.93, 9.67], "O58": [6.69, 7.01, 10.75], "O61": [9.93, 5.37, 7.41], "O64": [9.28, 4.86, 4.73], "O68": [10.67, 1.04, 7.08], "O70": [7.67, 6.43, 8.28], "O71": [0.61, 10.63, 8.96], "O72": [4.2, 6.12, 7.57], "Zr74": [2.59, 7.39, 6.97], "Zr77": [8.29, 4.31, 8.21], "Zr78": [0.27, 5.13, 8.77], "Zr81": [8.59, 7.42, 10.02], "Zr83": [7.69, 3.68, 0.71], "Zr89": [5.06, 5.28, 5.66], "Zr96": [2.5, 5.22, 0.35], "Zr102": [7.48, 8.33, 7.09], "Zr106": [4.71, 9.83, 8.25], "Pd108": [2.65, 3.2, 7.48]}}, {"charge": "−3", "unpaired_electrons": 1, "carriers": "on or beside the defect", "formation_energy_in_r2scan_ev": 15.86, "correction_included_in_hse06_ev": 0.67, "bonds_of_the_added_Pd": "O at 2.09, O at 2.17, O at 2.24, O at 2.30 Å", "atoms_with_most_spin": [{"atom": "Pd108", "spin": 0.77}], "unpaired_electrons_tried_in_either_method": [1, 3], "starts": {"HSE06": 1, "r²SCAN": 18}, "largest_force_ev_per_angstrom": 0.029, "relaxed_positions_of_atoms_that_moved_over_0.15_angstrom": {"O1": [5.79, 8.12, 8.38], "O2": [8.87, 9.82, 6.55], "O3": [7.57, 2.37, 2.9], "O4": [1.09, 3.28, 8.98], "O10": [1.39, 5.76, 7.03], "O13": [8.88, 3.02, 6.69], "O19": [3.89, 9.29, 10.73], "O21": [0.62, 8.48, 10.83], "O23": [4.6, 5.6, 10.65], "O28": [7.11, 5.15, 1.93], "O29": [3.85, 6.96, 5.29], "O32": [7.8, -1.3, 10.41], "O34": [9.15, 8.48, 8.44], "O36": [2.85, 8.96, 8.34], "O38": [4.29, 3.39, 6.18], "O39": [7.22, 4.58, 9.98], "O41": [8.92, 8.05, 0.97], "O45": [9.02, 0.89, 4.94], "O46": [0.5, 8.03, 7.25], "O49": [10.05, 6.11, 10.25], "O50": [5.22, 0.79, 9.44], "O51": [4.31, 3.35, 9.14], "O53": [9.69, 3.47, 9.41], "O55": [1.86, 5.99, 9.7], "O58": [6.7, 7.04, 10.77], "O60": [2.16, 0.69, 4.1], "O61": [9.93, 5.38, 7.46], "O67": [1.48, 2.73, 5.73], "O68": [10.66, 1.04, 7.08], "O70": [7.68, 6.45, 8.3], "O71": [0.6, 10.65, 8.97], "O72": [4.2, 6.12, 7.58], "Zr74": [2.58, 7.38, 6.98], "Zr77": [8.28, 4.3, 8.2], "Zr78": [0.26, 5.15, 8.84], "Zr81": [8.59, 7.45, 10.03], "Zr83": [7.7, 3.68, 0.67], "Zr96": [2.51, 5.2, 0.34], "Zr102": [7.48, 8.33, 7.1], "Zr103": [4.12, 2.12, 10.67], "Zr106": [4.71, 9.83, 8.22], "Pd108": [2.63, 3.28, 7.57]}}, {"charge": "−4", "unpaired_electrons": 0, "carriers": "on or beside the defect", "lowest_of_the_charges_tried_at_fermi_levels": "above 3.34 eV", "formation_energy_in_r2scan_ev": 18.09, "correction_included_in_hse06_ev": 1.18, "bonds_of_the_added_Pd": "O at 2.06, O at 2.08, Zr at 2.57 Å", "unpaired_electrons_tried_in_either_method": [0, 2], "starts": {"HSE06": 1, "r²SCAN": 14}, "largest_force_ev_per_angstrom": 0.037, "relaxed_positions_of_atoms_that_moved_over_0.15_angstrom": {"O1": [5.81, 8.13, 8.37], "O2": [8.88, 9.85, 6.53], "O3": [7.57, 2.39, 2.86], "O4": [1.32, 3.75, 9.77], "O7": [1.49, 2.96, 3.12], "O10": [1.46, 5.87, 7.02], "O11": [10.08, 2.68, 3.82], "O13": [8.88, 3.06, 6.64], "O18": [6.81, 10.39, 7.87], "O21": [0.48, 8.68, 10.83], "O26": [9.18, 11.42, 9.01], "O28": [7.1, 5.21, 1.94], "O29": [3.83, 6.95, 5.25], "O32": [7.83, -1.31, 10.41], "O34": [9.17, 8.5, 8.43], "O38": [4.3, 3.42, 6.2], "O39": [7.36, 4.54, 9.99], "O41": [8.85, 7.97, 0.98], "O45": [9.0, 0.9, 4.9], "O46": [0.53, 8.13, 7.2], "O47": [8.29, 10.56, 2.56], "O49": [10.1, 6.23, 10.29], "O50": [5.31, 0.8, 9.48], "O51": [4.31, 3.3, 9.15], "O53": [9.88, 3.49, 9.23], "O55": [1.87, 6.33, 9.73], "O58": [6.66, 6.98, 10.7], "O59": [8.19, 1.64, 0.39], "O60": [2.18, 0.65, 3.99], "O61": [9.97, 5.47, 7.44], "O62": [3.9, 1.03, 1.71], "O64": [9.25, 4.86, 4.69], "O66": [2.78, 3.2, 0.87], "O67": [1.61, 2.53, 5.85], "O68": [10.64, 1.04, 6.96], "O70": [7.7, 6.45, 8.28], "O71": [0.67, 10.75, 8.91], "O72": [4.22, 6.18, 7.55], "Zr73": [10.63, 9.73, 7.57], "Zr74": [2.64, 7.49, 6.92], "Zr78": [0.37, 5.34, 8.85], "Zr80": [7.39, 0.55, 9.93], "Zr81": [8.55, 7.47, 10.01], "Zr83": [7.66, 3.68, 0.75], "Zr85": [11.08, 1.84, 9.49], "Zr88": [5.88, 1.39, 2.39], "Zr91": [10.86, 6.47, 5.92], "Zr96": [2.44, 5.09, 0.18], "Zr99": [8.19, 3.04, 4.77], "Zr100": [0.25, 1.4, 4.84], "Zr102": [7.5, 8.35, 7.06], "Zr103": [4.16, 2.13, 10.7], "Zr104": [10.74, 7.25, 1.41], "Zr105": [8.51, 1.04, 7.07], "Zr106": [4.74, 9.84, 8.34], "Pd108": [1.73, 3.13, 7.82]}}]}